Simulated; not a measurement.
{"formula": "Zr4O5N2", "space_group": "P1", "property": "refractive index and optical absorption", "method": {"name": "r²SCAN by independent particles, moved to HSE06's gap, without excitons, local fields, phonons or spin–orbit coupling", "program": "dft", "known_error": "In our tests on 54 crystals with direct gaps over 1.2 eV, it missed the refractive index measured below the gap by 3% on average, while Abbe numbers were about a quarter too high, and absorption near the edge was often only half the measured."}, "notes": ["The onsets share the error of HSE06's gap. In our tests on 150 semiconductors to which it gave 1 to 4 eV, HSE06 missed the measured gap by 0.3 eV on average, and was up to about 1 eV too narrow in ionic ones.", "The remaining notes are on the crystal's structure and ground state.", "The gap in r²SCAN is typically 20 to 30% too narrow, by our tests."], "structure": {"cell": {"a": 8.804, "b": 8.804, "c": 8.815, "alpha": 109.39, "beta": 109.39, "gamma": 109.56}, "sites": [["Zr", "1a", 0, 0, 0], ["Zr", "1a", 0.0015, 0.7685, 0.2519], ["Zr", "1a", 0.0281, 0.4878, 0.5382], ["Zr", "1a", 0.0568, 0.2993, 0.833], ["Zr", "1a", 0.2488, 0.252, 0.5391], ["Zr", "1a", 0.273, 0.5584, 0.3076], ["Zr", "1a", 0.288, 0.7914, 0.0393], ["Zr", "1a", 0.2989, 0.0612, 0.8347], ["Zr", "1a", 0.4873, 0.0309, 0.5381], ["Zr", "1a", 0.503, 0.788, 0.7694], ["Zr", "1a", 0.5379, 0.5461, 0.0834], ["Zr", "1a", 0.5554, 0.2745, 0.3045], ["Zr", "1a", 0.7394, 0.7427, 0.5331], ["Zr", "1a", 0.7599, 0.9974, 0.2457], ["Zr", "1a", 0.7865, 0.5085, 0.7643], ["Zr", "1a", 0.7923, 0.2803, 0.0394], ["O", "1a", 0.0018, 0.0041, 0.7553], ["O", "1a", 0.0117, 0.7609, 0.0137], ["O", "1a", 0.0175, 0.5569, 0.3073], ["O", "1a", 0.0358, 0.0388, 0.268], ["O", "1a", 0.0531, 0.5257, 0.801], ["O", "1a", 0.2237, 0.9879, 0.5374], ["O", "1a", 0.2444, 0.7843, 0.7572], ["O", "1a", 0.2617, 0.7941, 0.2789], ["O", "1a", 0.2911, 0.5468, 0.068], ["O", "1a", 0.3023, 0.3037, 0.8093], ["O", "1a", 0.4898, 0.4929, 0.3008], ["O", "1a", 0.5225, 0.0547, 0.8013], ["O", "1a", 0.55, 0.2985, 0.0689], ["O", "1a", 0.5597, 0.0277, 0.3173], ["O", "1a", 0.7324, 0.7338, 0.7791], ["O", "1a", 0.748, 0.5191, 0.0041], ["O", "1a", 0.7624, 0.018, 0.0095], ["O", "1a", 0.7844, 0.2536, 0.7666], ["O", "1a", 0.7914, 0.261, 0.2778], ["O", "1a", 0.9879, 0.2282, 0.5414], ["N", "1a", 0.0494, 0.2828, 0.0686], ["N", "1a", 0.28, 0.4998, 0.5374], ["N", "1a", 0.2821, 0.049, 0.0668], ["N", "1a", 0.4986, 0.2853, 0.5411], ["N", "1a", 0.5146, 0.7539, 0.0061], ["N", "1a", 0.5351, 0.81, 0.5394], ["N", "1a", 0.7858, 0.7855, 0.32], ["N", "1a", 0.8061, 0.535, 0.5391]], "relaxed_in": "r²SCAN", "starting_structure": "a calculated one from the Materials Project"}, "values": {"refractive_index_at_long_wavelengths": 2.36, "electronic_permittivity": 5.57, "refractive_index_at_589_nm": 2.44, "refractive_index_at_589_nm_by_polarisation": {"nearly perpendicular to the ab plane": 2.4, "at 48° from c": 2.44, "at 32° from a": 2.46}, "birefringence_at_long_wavelengths": 0.05, "birefringence_at_589_nm": 0.061, "abbe_number": 24, "onset_of_direct_absorption_at_1_per_μm_eV": 3.96, "onset_above_band_gap_eV": 0.55, "onset_of_direct_absorption_at_10_per_μm_eV": 4.33, "direct_absorption_at_589_nm_per_μm": 0, "efficiency_of_an_ideal_solar_cell_0.5_μm_thick_by_direct_absorption_percent": 0.1}, "ground_state": {"method": "r²SCAN", "program": "dft", "energy_above_hull_meV_per_atom": 16, "magnetic_order": "none"}, "notes_on_the_results": {"notes": ["Every transition is moved up by 0.86 eV, which makes the least direct gap 3.61 eV, as in HSE06. The band gap in HSE06 is 3.40 eV, and without phonons nothing is absorbed between the two.", "The transition across r²SCAN's least direct gap, at Γ, is forbidden or nearly so: its Kane energy 2|p|²/m is under 0.01 eV. The first transition at that point whose mean Kane energy is 1 eV or more lies 1.03 eV higher.", "Direct absorption that is under 1 per μm, but can still matter in a thick piece, begins at the least direct gap of 3.61 eV.", "Some polarisation reaches 1 per μm at 3.92 eV, and at 4.08 eV all of them do, a spread of 0.16 eV. The first polarisation lies at 29° from a and the last at 42° from c, 78° apart.", "Up to 11 eV, the mean ε₂, smoothed by 0.1 eV, has a peak of 8.9 at 9.8 eV.", "The remaining notes are on the crystal's structure and ground state.", "Another structure of this formula, one from the Materials Project in space group I4cm, lies 15 meV per atom below the crystal."]}, "run_times": {"this_property": ["HSE06 single point with band energies (44 atoms, 3×3×3 k-mesh, bands at 7 k-points): 43 s on 32 vCPUs (AMD EPYC).", "r²SCAN single point with independent-particle optics (44 atoms, 48 k-points, 375 bands, k·p interpolation between the k-points): 2.4 min on 16 vCPUs (AMD EPYC).", "r²SCAN single point with independent-particle optics (44 atoms, 48 k-points, 1 k-point for the optics, 146 empty bands): 82 s on 16 vCPUs (AMD EPYC).", "Together these used 83 vCPU-minutes."]}}